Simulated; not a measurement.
{"formula": "MoTe2", "space_group": "P6_3/mmc", "property": "self-trapping of a carrier as a small polaron", "of": {"carrier": "electron"}, "method": {"name": "r²SCAN+rVV10 supercell at one k-point, searched from several distortions in PBEsol, with the carrier's self-interaction avoided by taking its energy from an orbital of the distorted, neutral cell and its forces from a run with a twentieth of it", "program": "VASP 6.6.1, with our DFT code for the permittivities", "known_error": "In 34 cases in oxides and halides, of which only three were free holes, it agreed with measurement on whether a carrier traps itself."}, "notes": ["A starting distortion around a single atom was calculated for Mo, and for no other element.", "The values leave out spin–orbit coupling.", "The remaining notes are on the crystal's structure and ground state.", "Without spin–orbit coupling, a narrow gap in r²SCAN+rVV10 of a compound of Sb, Te, Hg or Tl can be too wide as well as too narrow."], "values": {"trapping_energy_eV": 0.0}, "structure": {"cell": {"a": 3.542, "c": 14.18}, "sites": [["Mo", "2c", "1/3", "2/3", 0.25], ["Te", "4f", "1/3", "2/3", 0.6234]], "relaxed_in": "r²SCAN+rVV10", "starting_structure": "a measured one from the Crystallography Open Database"}, "ground_state": {"method": "r²SCAN+rVV10", "program": "our DFT code", "energy_above_hull_meV_per_atom": 0, "magnetic_order": "none"}, "notes_on_the_results": {"notes": ["The supercell has 54 atoms, and its images lie 10.6 Å apart. In that cell, at one mean-value k-point, away from Γ, VASP relaxed two starting distortions with PBEsol, in which none bound the electron, and then the likeliest of them with r²SCAN+rVV10. In r²SCAN+rVV10, at that k-point, the undistorted cell's lowest empty orbital is 79% on Mo and 21% on Te, counting only what lies within spheres about the atoms, which would miss much of it if it is s-like.", "No self-trapped electron was found. From the likeliest starting structure it spread too far to count as localised in both functionals, even when the forces that it exerts on the atoms were artificially increased. So the trapping energy is given as 0. A large polaron, wider than the cell, isn't ruled out."]}, "run_times": {"this_property": ["Our DFT code, r²SCAN single point, 2 runs (6 atoms): 9 s (363 k-points) and 11 s (98 k-points) on 4 vCPUs.", "Our DFT code, r²SCAN single point with band energies, 2 runs (6 atoms, 243 k-points): 5 s (bands at 14 k-points) and 10 s (bands at 91 k-points) on 4 vCPUs.", "Our DFT code, r²SCAN DFPT Γ-point phonons, permittivity and Born charges with their ground state (6 atoms, 243 k-points, 243-point k-mesh for the density and further k-points of its own for the field's response): 24 s on 16 vCPUs (AMD EPYC)."]}}